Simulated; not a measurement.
{"formula": "Ta2WTe2Se4", "space_group": "P3m1", "property": "orbital make-up of the electronic states", "method": {"name": "r²SCAN+rVV10, with Löwdin's projections of the states", "program": "our DFT code", "known_error": "In our tests on 61 crystals, our DFT code and VASP agreed within 0.05 eV on a centre and 1 point on a share nine times in ten, but another choice of orbitals often changes a share by 10 to 60% of itself, and typically moves a centre by 0.1 eV, or by 0.3 for an early metal's d and 0.7 for a metal's p."}, "notes": ["Our DFT code projects the states on free atoms' orbitals, made orthogonal by Löwdin's method, and our own script averages over energy, so counts and shares are approximate.", "A shell's centre is the mean energy of the middle 80% of its filled states, over all its element's atoms, and its marks are the means around their 10% and 90% points. Its count includes its share of the bonds, so a formally empty shell has one too.", "Energies are from the Fermi level, and states are counted down to −17 eV. A shell may have gaps between its marks, so its centre is a mean and needn't be a level. Weight in a distant band can pull a mark far out, and the centre too.", "Densities of states are of both spins, and are converged to about 5%, except beside narrow peaks and in dips. Those at the Fermi level are averaged over about 0.1 eV, so beside a steep edge they take in its tail.", "The rest of the states lies in shells that aren't named, such as most elements' outer s, or in no orbital, as between the atoms. Most metals' empty p shells aren't projected on, so their neighbours' counts and shares take in part of that weight.", "The remaining notes are on the crystal's structure and ground state.", "The magnetic orders were compared without spin–orbit coupling, which is strong on Ta, and can change which is lowest.", "r²SCAN+rVV10 can give a metal moments that are too large, or that the real one lacks, and can choose the wrong order."], "caution": "The crystal's structure or ground state is in some doubt; see the notes after the results.", "values": {"filled_shells": {"Ta 5d": {"electrons_per_atom": 3.8, "centre_eV": null, "lower_mark_eV": null, "upper_mark_eV": -0.5}, "W 5d": {"electrons_per_atom": 5.2, "centre_eV": -2.32, "lower_mark_eV": -6.6, "upper_mark_eV": -0.4}, "Te 5s": {"electrons_per_atom": 1.8, "centre_eV": -11.23, "lower_mark_eV": -12.7, "upper_mark_eV": -6.1}, "Te 5p": {"electrons_per_atom": 4.1, "centre_eV": -3.11, "lower_mark_eV": -5.6, "upper_mark_eV": -0.8}, "Se 4p": {"electrons_per_atom": 4.4, "centre_eV": -3.19, "lower_mark_eV": -5.3, "upper_mark_eV": -1.4}}, "states_at_the_fermi_level_per_eV_per_atom": 0.34, "mean_states_per_eV_per_atom_in_ranges_from_the_fermi_level": {"−1.5 to 0 eV": 0.56, "−0.3 to 0 eV": 0.36, "0 to 0.3 eV": 0.38, "0 to 1.5 eV": 0.15}, "shares_at_the_fermi_level_percent": {"Ta 5d": 62, "Se 4p": 15, "W 5d": 12, "Te 5p": 3, "the rest": 6}, "states_at_the_fermi_level_per_eV_per_atom_of_its_element": {"Ta 5d": 0.96, "W 5d": 0.38, "Te 5s": 0.002, "Te 5p": 0.053, "Se 4p": 0.12}}, "structure": {"cell": {"a": 3.479, "c": 20.732}, "sites": [["Ta", "1a", 0, 0, 0], ["Ta", "1b", "1/3", "2/3", 0.3131], ["W", "1a", 0, 0, 0.6411], ["Te", "1b", "1/3", "2/3", 0.553], ["Te", "1b", "1/3", "2/3", 0.7291], ["Se", "1a", 0, 0, 0.2332], ["Se", "1a", 0, 0, 0.3931], ["Se", "1b", "1/3", "2/3", 0.0799], ["Se", "1b", "1/3", "2/3", 0.9199]], "relaxed_in": "r²SCAN+rVV10", "starting_structure": "a calculated one from the Alexandria database"}, "ground_state": {"method": "r²SCAN+rVV10", "program": "our DFT code", "energy_above_hull_meV_per_atom": 22, "magnetic_order": "ferromagnetic", "kind_of_order_is_decided_in_this_method": false}, "notes_on_the_results": {"notes": ["Part of Ta 5d lies far down, among the s bands, which pull its lower mark down to −8.7 eV, and can pull its centre too, which comes out at −3.03 eV, so neither is given as a value.", "Within 1.5 eV of the Fermi level the density of states, per eV and atom and averaged over about 0.1 eV, is highest (1.08) at the lower end of that range. Within 1.5 eV of the Fermi level it is lowest (0.015) at +1.25 eV.", "These states are calculated without spin–orbit coupling, which would split Se 4p, Ta 5d, Te 5p and W 5d.", "The remaining notes are on the crystal's structure and ground state.", "The magnetic order is undecided, since the lowest states are too close to rank with confidence."]}, "run_times": {"this_property": ["Our DFT code, r²SCAN+rVV10 single point with density of states (9 atoms, 432 k-points, 1,936-point k-mesh for the density of states, spin-polarised): 1.9 min on 16 vCPUs (AMD EPYC)."]}}